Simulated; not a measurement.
{"formula": "Sr2Co(SeO3)3", "space_group": "P-1", "property": "magnetic ground state among collinear orders", "method": {"name": "r²SCAN+U (U = 2.3 eV on Co)", "program": "dft", "known_error": "On oxides and halides with a U in our tests, it told rightly whether a magnet has a net moment or is an antiferromagnet in 158 of 184, missed measured ordered moments by 0.3 μB on average, and gave an order to 10 of 11 that really have none. Its competing phases and elements may have used one too. Put on one zero, their energies agreed within 0.13 meV per atom in nine of ten, but about one magnetic run in fifty ended in another state."}, "notes": ["The moments are spins alone, and a site's is that within a sphere whose radius is about 0.4 of its atom's shortest bond.", "A label such as O4 counts that element's sites, in the structure's order.", "In our tests on oxides, the gap in r²SCAN with a U missed measured ones by 0.5 eV on average, and was about as often too wide as too narrow."], "caution": "Some of these results are doubtful; see the notes after them.", "values": {"magnetic_order": "antiferromagnetic", "kind_of_order_is_decided_in_this_method": true, "net_moment_μB_per_formula_unit": 0.0, "site_moments_μB": {"Co": [2.6, -2.6], "O4": [0.03, -0.03], "O6": [0.03, -0.03]}, "list_of_orders": [{"order": "the ground state's order (spins opposed in none of the Co–Co pairs at 5.06 Å, all at 5.54 Å, all at 5.75 Å and all at 6.20 Å)", "energy_meV_per_magnetic_atom": -1.1}, {"order": "spins opposed in none of the Co–Co pairs at 5.06 Å, all at 5.54 Å, none at 5.75 Å and all at 6.20 Å", "energy_meV_per_magnetic_atom": -1.1}, {"order": "spins opposed in none of the Co–Co pairs at 5.06 Å, all at 5.54 Å, all at 5.75 Å and none at 6.20 Å", "energy_meV_per_magnetic_atom": -1.0}, {"order": "spins opposed in none of the Co–Co pairs at 5.06 Å, all at 5.54 Å, none at 5.75 Å and none at 6.20 Å", "energy_meV_per_magnetic_atom": -1.0}, {"order": "spins opposed in all of the Co–Co pairs at 5.06 Å, all at 5.54 Å, all at 5.75 Å and all at 6.20 Å", "energy_meV_per_magnetic_atom": -0.8}, {"order": "parallel spins", "energy_meV_per_magnetic_atom": 0}]}, "structure": {"cell": {"a": 7.343, "b": 7.659, "c": 8.749, "alpha": 103.37, "beta": 105.59, "gamma": 95.42}, "sites": [["Sr", "2i", 0.1262, 0.4845, 0.3053], ["Sr", "2i", 0.2539, 0.9106, 0.1102], ["Co", "2i", 0.4037, 0.6637, 0.745], ["Se", "2i", 0.134, 0.9162, 0.7048], ["Se", "2i", 0.2652, 0.3642, 0.9135], ["Se", "2i", 0.4027, 0.2102, 0.5427], ["O", "2i", 0.013, 0.1258, 0.1825], ["O", "2i", 0.0254, 0.2965, 0.8551], ["O", "2i", 0.1318, 0.6989, 0.5954], ["O", "2i", 0.2693, 0.5896, 0.9106], ["O", "2i", 0.3272, 0.3676, 0.116], ["O", "2i", 0.3356, 0.4204, 0.568], ["O", "2i", 0.3517, 0.9456, 0.8504], ["O", "2i", 0.3736, 0.7506, 0.3279], ["O", "2i", 0.4393, 0.1799, 0.3556]], "relaxed_in": "r²SCAN+U (U = 2.3 eV on Co)", "starting_structure": "a calculated one from the Materials Project"}, "ground_state": {"method": "r²SCAN+U", "program": "dft", "energy_above_hull_meV_per_atom": 0}, "notes_on_the_results": {"notes": ["By their coarse meshes of k-points, the list's energies can be several meV off.", "Spins are parallel out to 5.06 Å, and opposed in all of the Co–Co pairs at 5.54 Å and in all at 5.75 Å. The spins form (1 0 −1) layers 2.0 to 4.3 Å apart, two up and two down.", "This is the lowest state found from 17 collinear starts. The list's distances and energies, per Co, are from rougher runs with fewer k-points, on the structure relaxed from parallel spins. With the full k-points, and relaxed only where that promised a gain, this state lies 1.1 meV per Co below parallel spins. Relaxing this order promised next to no gain, so its structure is the one to which the parallel start relaxed. The list leaves out further states, from −0.7 up.", "The electrons with a U may settle in several states, and this is the lowest that a search found in this cell."]}}